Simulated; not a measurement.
{"formula": "Sr3SeS2", "space_group": "P-3m1", "property": "refractive index and optical absorption", "method": {"name": "r²SCAN+rVV10 by independent particles, moved to HSE06's gap, without excitons, local fields, phonons or spin–orbit coupling", "program": "dft", "known_error": "In our tests on 54 crystals with direct gaps over 1.2 eV, it missed the refractive index measured below the gap by 3% on average, while Abbe numbers were about a quarter too high, and absorption near the edge was often only half the measured."}, "notes": ["The onsets share the error of HSE06's gap. In our tests on 150 semiconductors to which it gave 1 to 4 eV, HSE06 missed the measured gap by 0.3 eV on average, and was up to about 1 eV too narrow in ionic ones.", "The remaining notes are on the crystal's structure and ground state.", "The gap in r²SCAN+rVV10 is typically 20 to 30% too narrow, by our tests."], "caution": "Some of these results are doubtful; see the notes after them.", "values": {"refractive_index_at_long_wavelengths": 2.11, "electronic_permittivity": 4.45, "refractive_index_at_589_nm": 2.2, "birefringence_at_long_wavelengths": 0.001, "birefringence_at_589_nm": 0.001, "abbe_number": 17, "onset_of_direct_absorption_at_1_per_μm_eV": 3.74, "onset_above_band_gap_eV": 0.55, "onset_of_direct_absorption_at_10_per_μm_eV": 3.96, "direct_absorption_at_589_nm_per_μm": 0, "efficiency_of_an_ideal_solar_cell_0.5_μm_thick_by_direct_absorption_percent": 0.3}, "structure": {"cell": {"a": 4.306, "c": 10.556}, "sites": [["Sr", "1a", 0, 0, 0], ["Sr", "2d", "1/3", "2/3", 0.3259], ["Se", "1b", 0, 0, 0.5], ["S", "2d", "1/3", "2/3", 0.837]], "relaxed_in": "r²SCAN+rVV10", "starting_structure": "a calculated one from the Open Quantum Materials Database"}, "ground_state": {"method": "r²SCAN+rVV10", "program": "dft", "energy_above_hull_meV_per_atom": 5, "magnetic_order": "none"}, "notes_on_the_results": {"notes": ["Every transition is moved up by 0.58 eV, which makes the least direct gap 3.74 eV, as in HSE06. The band gap in HSE06 is 3.20 eV, and without phonons nothing is absorbed between the two.", "The transition across r²SCAN+rVV10's least direct gap, at M, is allowed: its Kane energy 2|p|²/m is 1.62 eV, as a mean over polarisations (2.4 across c and 0.00 along c). Another strong transition lies only 0.11 eV higher, and isn't counted.", "Some polarisation reaches 1 per μm at 3.74 eV, and at 3.83 eV all of them do, a spread of 0.10 eV. By axis, it is first reached at 3.74 eV across c and 3.83 eV along c.", "Up to 11 eV, the mean ε₂, smoothed, has peaks of 6.5 at 7.1 eV and 6.8 at 7.9 eV.", "Sunlight (AM1.5G) offers 1.1 mA/cm² above the band gap of 3.20 eV, of which a film 500 nm thick on a mirror, with no reflection at its front, absorbs 0.1 by direct transitions. With only the radiative loss of a perfect absorber with that gap, a film's efficiency would be 0.3%. With so indirect a gap a real film also absorbs with a phonon's help, as silicon does, and could be far more efficient.", "Spin–orbit coupling, which is left out, narrows the band gap by 0.10 eV, and may move the onsets by as much."]}, "run_times": {"this_property": ["HSE06 single point with band energies (6 atoms, 81 k-points, bands at 2 k-points): 14 s on 16 vCPUs (AMD EPYC).", "r²SCAN+rVV10 single point with independent-particle optics, 2 runs (6 atoms, 144 k-points): 12 s (1 k-point for the optics, 29 empty bands) and 82 s (46 empty bands) on 4 vCPUs (AMD EPYC).", "Together these used 10 vCPU-minutes."]}}